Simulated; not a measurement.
{"material": "amorphous SiO₂/largely crystalline HfO₂ with an oxide layer of 50% Lu and 50% Mg", "family": "dipole layers between amorphous silica and largely crystalline hafnia", "design": {"dopant": "Mg", "codopant": "Lu", "share": 50}, "added_cations_1e14_per_cm2": {"Lu": 3.63, "Mg": 3.63}, "method": "Learned potentials made this structure. NEP89 quenched the two films, and PET-MAD relaxed them, and then, with every mass set to 25 u, melted the middle of the stack at 5000 K, held it at 3200 K for 4.5 ps, cooled it to 1400 K in 9 ps and then to 100 K, and relaxed it. r²SCAN at 500 eV (PAW, Γ point, dipole correction) then relaxed it for up to 12 steps, towards 0.12 eV/Å. Atoms tagged 0 stayed where the potentials put them, and those tagged 2 moved as one body. The undoped stacks' and crystalline oxides' values were calculated beforehand in the DFT code, with the same PAW files. A threshold shift is the vacuum step of a blank, which is the same stack with a layer of HfO₂, less this stack's.", "check_against_measurements": "This method missed its check: for six elements, differences between mean shifts were 0.32 V off, where 0.25 was allowed and predicting no change gives 0.44. That supports a large change's direction, and not its size. The other quantities are unchecked. No measured shift was compared for Lu.", "limits": "There is no silicon channel, gate metal or fixed charge, and the layer was put at the interface by hand. The potentials have no explicit long-range electrostatics. PET-MAD's energies favour large dipoles more than r²SCAN's do, so it probably exaggerates differences between layers. The slab's free faces can set its gap. The melt's height is fixed by an assumed volume for each oxide, which the added thickness mostly repeats.", "note": "This is one small glass. Its step scatters from glass to glass by 0.6 to 1.2 V, depending on the layer, so only the mean of many is a prediction. A state's shares are as the DFT code divides it among the atoms, and another division would give other shares.", "zero_of_the_shifts": "The blank only adds HfO₂ to HfO₂, which should shift nothing, yet its vacuum step lies 0.26 ± 0.05 V from that of the stack with no layer, for an unknown cause. So the zero of these shifts is unsure by about that much, and those from the blank were mostly more negative than the measured ones.", "threshold_shift_of_all_cells_V": {"mean": -0.289, "standard_error": 0.077, "cells": 128, "mean_from_the_stack_with_no_layer": -0.025}, "r2SCAN": {"vacuum_step_hafnia_less_silica_eV": -2.388, "slab_gap_eV": 3.839, "highest_filled_state_shares": {"O": 0.95, "Si": 0.04, "Hf": 0.0, "Mg": 0.01, "Lu": 0.0}, "lowest_empty_state_shares": {"O": 0.39, "Si": 0.0, "Hf": 0.61, "Mg": 0.0, "Lu": 0.0}, "threshold_shift_V": 1.159, "largest_force_left_eV_per_angstrom": 0.106, "dopants": {"Lu": {"effective_coordination_number": 5.28, "oxygen_bond_angstrom": 2.21, "share_of_its_oxygens_on_Si": 0.5, "share_of_its_oxygens_on_Hf": 0.65}, "Mg": {"effective_coordination_number": 3.86, "oxygen_bond_angstrom": 2.011, "share_of_its_oxygens_on_Si": 0.47, "share_of_its_oxygens_on_Hf": 0.6}}, "Si_O_Si_bridges": 39, "oxygens_on_one_Si": 18, "O_O_bonds": 0}, "structure_from_the_learned_potentials": {"cell_angstrom": [10.5, 10.5, 28.0], "elements": "O Si O O Si Si O O O O O Si O Si O Si O O Si O O O O Si Si O Si O Si O Si O O O Si Si O O Si O O O Si O Si O Si Si Si O O O Si Si O O O Si O O O O O O O Si O O O O O O O O O Hf Hf O O O O O O O O Hf O O O O O O O Hf O O O O O O Hf Hf O O O O Hf O Hf Hf O O O Hf Hf O O O O Hf O O O Hf O Hf O O O Hf Hf Hf O Hf O Hf O Hf Hf Hf Hf O O Hf Mg Lu Mg O Lu O O O O Mg O O O Lu Lu Mg O O", "tags": "100000110010011000101101101111001010101110010001001100001110001000001010212211122222122112221212211112211111122111121221112122222222221111221111111111111111111111", "positions_angstrom": [[8.36, 9.667, 9.586], [5.124, 1.172, 6.163], [5.323, 3.706, 8.501], [8.865, 1.651, 5.866], [7.66, 2.62, 6.384], [10.136, 1.412, 6.836], [8.228, 4.523, 12.781], [3.564, 0.343, 10.57], [8.237, 4.099, 6.132], [4.528, 6.225, 8.507], [8.354, 7.376, 13.864], [8.641, 9.618, 7.992], [7.549, 8.554, 5.141], [1.928, 9.154, 14.624], [2.676, 9.644, 16.022], [0.167, 6.698, 8.527], [8.772, 8.165, 7.29], [3.753, 8.69, 8.968], [2.867, 9.984, 9.41], [9.89, 0.076, 7.714], [9.24, 3.988, 9.992], [2.903, 2.811, 12.13], [0.75, 8.021, 7.73], [6.78, 7.546, 13.934], [0.551, 8.404, 10.979], [2.434, 0.303, 8.026], [5.694, 7.184, 11.324], [6.222, 8.165, 12.51], [2.259, 3.823, 10.981], [3.356, 4.297, 9.899], [5.025, 7.752, 8.551], [9.002, 6.321, 5.322], [6.069, 1.888, 10.237], [10.246, 2.674, 7.864], [9.018, 0.06, 10.795], [6.013, 2.256, 8.697], [9.971, 9.467, 11.517], [3.163, 4.462, 7.103], [10.154, 2.795, 9.528], [1.776, 5.109, 11.827], [3.686, 1.531, 14.198], [3.552, 1.296, 5.782], [1.809, 5.321, 6.801], [5.6, 3.636, 12.852], [9.44, 5.14, 6.35], [1.423, 5.681, 8.354], [2.34, 0.419, 6.416], [6.604, 4.868, 12.82], [8.935, 7.883, 5.682], [7.305, 10.165, 7.268], [1.545, 9.234, 10.042], [8.455, 4.727, 18.519], [4.047, 4.688, 8.495], [1.264, 8.144, 6.181], [5.156, 1.198, 7.8], [0.493, 4.634, 6.081], [6.017, 7.801, 9.858], [7.676, 0.674, 13.573], [9.73, 1.345, 10.164], [9.471, 5.82, 7.828], [0.996, 1.225, 6.011], [10.416, 8.448, 5.278], [6.663, 5.802, 11.395], [2.024, 6.709, 5.935], [6.22, 2.295, 5.672], [6.49, 9.203, 6.22], [7.465, 2.416, 7.988], [5.609, 8.139, 7.075], [10.272, 7.162, 10.054], [2.268, 9.375, 5.894], [1.143, 3.004, 10.168], [5.518, 10.246, 5.485], [4.469, 4.978, 22.809], [0.384, 1.583, 19.246], [6.953, 10.227, 21.042], [8.428, 3.227, 22.428], [9.673, 10.356, 18.609], [0.108, 8.461, 19.082], [3.375, 1.761, 18.398], [1.703, 3.224, 21.043], [4.471, 8.476, 22.806], [6.95, 3.228, 21.046], [9.675, 3.236, 20.841], [4.471, 1.477, 22.806], [1.156, 7.679, 12.258], [5.838, 4.978, 21.336], [4.428, 10.229, 20.849], [5.762, 5.009, 19.196], [2.763, 9.201, 18.746], [1.703, 6.724, 21.045], [2.029, 1.472, 22.856], [9.723, 1.479, 22.795], [8.327, 4.786, 15.708], [0.59, 4.974, 21.328], [1.095, 7.863, 15.146], [7.283, 8.478, 22.857], [2.028, 4.972, 22.858], [9.202, 1.591, 17.263], [0.236, 5.225, 14.722], [5.765, 1.421, 19.268], [9.903, 0.772, 15.407], [0.593, 8.473, 21.326], [4.424, 6.729, 20.85], [7.939, 9.638, 18.24], [5.277, 10.118, 16.99], [0.392, 4.932, 19.293], [4.278, 10.464, 18.713], [8.513, 10.146, 14.552], [4.301, 6.469, 18.673], [0.593, 1.473, 21.325], [7.284, 1.476, 22.856], [5.641, 6.624, 17.174], [8.271, 2.033, 14.322], [7.002, 5.12, 17.173], [4.914, 3.139, 18.616], [2.029, 8.475, 22.856], [5.459, 8.398, 19.076], [6.952, 6.727, 21.046], [1.706, 10.224, 21.04], [9.647, 6.504, 18.751], [3.34, 4.555, 18.356], [3.212, 8.701, 13.736], [9.722, 4.979, 22.802], [9.81, 3.178, 18.439], [9.723, 8.476, 22.797], [8.429, 6.725, 22.43], [4.423, 3.232, 20.851], [9.676, 6.728, 20.841], [7.281, 4.977, 22.859], [3.174, 3.223, 22.435], [8.429, 10.225, 22.426], [5.84, 1.476, 21.334], [9.679, 10.228, 20.841], [3.175, 10.223, 22.432], [8.227, 7.08, 17.292], [6.57, 8.54, 17.314], [3.06, 5.206, 14.45], [9.36, 3.831, 14.325], [3.175, 6.723, 22.435], [5.841, 8.477, 21.334], [1.601, 8.448, 17.371], [0.065, 9.888, 16.852], [0.821, 3.519, 17.253], [2.655, 6.536, 12.913], [2.036, 3.114, 18.826], [4.61, 10.181, 14.905], [3.927, 3.515, 13.865], [2.918, 6.9, 17.303], [1.868, 5.206, 16.301], [6.187, 5.971, 13.967], [0.379, 6.626, 17.221], [6.222, 8.43, 15.185], [6.069, 0.546, 13.52], [1.863, 1.584, 13.503], [0.312, 2.378, 14.482], [5.892, 3.514, 16.96], [0.988, 10.403, 14.162], [4.814, 1.505, 11.811], [9.639, 6.907, 15.385], [8.658, 5.408, 10.961], [8.083, 0.575, 12.005], [4.195, 6.733, 11.688]]}, "structure_after_r2SCAN": {"cell_angstrom": [10.5, 10.5, 28.0], "elements": "O Si O O Si Si O O O O O Si O Si O Si O O Si O O O O Si Si O Si O Si O Si O O O Si Si O O Si O O O Si O Si O Si Si Si O O O Si Si O O O Si O O O O O O O Si O O O O O O O O O Hf Hf O O O O O O O O Hf O O O O O O O Hf O O O O O O Hf Hf O O O O Hf O Hf Hf O O O Hf Hf O O O O Hf O O O Hf O Hf O O O Hf Hf Hf O Hf O Hf O Hf Hf Hf Hf O O Hf Mg Lu Mg O Lu O O O O Mg O O O Lu Lu Mg O O", "tags": "100000110010011000101101101111001010101110010001001100001110001000001010212211122222122112221212211112211111122111121221112122222222221111221111111111111111111111", "positions_angstrom": [[8.369, 9.621, 9.577], [5.124, 1.172, 6.163], [5.323, 3.706, 8.501], [8.865, 1.651, 5.866], [7.66, 2.62, 6.384], [10.136, 1.412, 6.836], [8.3, 4.444, 12.59], [3.525, 0.325, 10.574], [8.237, 4.099, 6.132], [4.528, 6.225, 8.507], [8.459, 7.284, 13.526], [8.641, 9.618, 7.992], [7.549, 8.554, 5.141], [2.012, 9.054, 14.368], [2.728, 9.551, 15.785], [0.167, 6.698, 8.527], [8.772, 8.165, 7.29], [3.753, 8.69, 8.968], [2.851, 9.972, 9.394], [9.89, 0.076, 7.714], [9.355, 4.02, 9.995], [2.981, 2.802, 12.051], [0.75, 8.021, 7.73], [6.888, 7.44, 13.727], [0.543, 8.396, 10.952], [2.434, 0.303, 8.026], [5.684, 7.081, 11.223], [6.202, 8.078, 12.392], [2.27, 3.775, 10.926], [3.35, 4.303, 9.876], [5.025, 7.752, 8.551], [9.002, 6.321, 5.322], [6.128, 1.85, 10.215], [10.246, 2.674, 7.864], [9.038, 0.041, 10.74], [6.013, 2.256, 8.697], [9.981, 9.466, 11.503], [3.163, 4.462, 7.103], [10.189, 2.78, 9.514], [1.717, 5.052, 11.742], [3.75, 1.392, 14.017], [3.552, 1.296, 5.782], [1.809, 5.321, 6.801], [5.678, 3.544, 12.75], [9.44, 5.14, 6.35], [1.423, 5.681, 8.354], [2.34, 0.419, 6.416], [6.685, 4.768, 12.67], [8.935, 7.883, 5.682], [7.305, 10.165, 7.268], [1.521, 9.219, 10.001], [8.478, 4.606, 18.198], [4.047, 4.688, 8.495], [1.264, 8.144, 6.181], [5.156, 1.198, 7.8], [0.493, 4.634, 6.081], [6.043, 7.786, 9.816], [7.733, 0.618, 13.461], [9.736, 1.335, 10.131], [9.471, 5.82, 7.828], [0.996, 1.225, 6.011], [10.416, 8.448, 5.278], [6.68, 5.728, 11.274], [2.024, 6.709, 5.935], [6.22, 2.295, 5.672], [6.49, 9.203, 6.22], [7.465, 2.416, 7.988], [5.609, 8.139, 7.075], [10.239, 7.151, 10.049], [2.268, 9.375, 5.894], [1.196, 2.888, 10.139], [5.518, 10.246, 5.485], [4.508, 4.846, 22.458], [0.456, 1.471, 18.912], [6.992, 10.094, 20.691], [8.467, 3.095, 22.078], [9.736, 10.236, 18.284], [0.176, 8.322, 18.77], [3.412, 1.617, 18.034], [1.742, 3.091, 20.692], [4.51, 8.343, 22.455], [6.989, 3.096, 20.695], [9.714, 3.103, 20.49], [4.51, 1.344, 22.456], [1.171, 7.645, 12.2], [5.877, 4.846, 20.985], [4.467, 10.097, 20.498], [5.793, 4.862, 18.849], [2.855, 9.007, 18.484], [1.742, 6.591, 20.694], [2.068, 1.339, 22.506], [9.762, 1.347, 22.444], [8.494, 4.645, 15.453], [0.628, 4.842, 20.977], [1.224, 7.733, 14.89], [7.322, 8.346, 22.506], [2.067, 4.839, 22.507], [9.233, 1.429, 16.998], [0.361, 5.15, 14.404], [5.801, 1.31, 18.919], [10.016, 0.675, 15.139], [0.632, 8.341, 20.975], [4.463, 6.597, 20.5], [8.017, 9.485, 17.976], [5.354, 9.974, 16.726], [0.434, 4.795, 18.941], [4.305, 10.342, 18.389], [8.591, 10.05, 14.369], [4.372, 6.363, 18.332], [0.632, 1.341, 20.974], [7.322, 1.344, 22.505], [5.7, 6.504, 16.85], [8.382, 1.958, 14.172], [7.064, 5.001, 16.798], [4.949, 3.018, 18.237], [2.068, 8.343, 22.506], [5.536, 8.239, 18.783], [6.991, 6.594, 20.696], [1.744, 10.092, 20.689], [9.685, 6.366, 18.412], [3.365, 4.401, 17.972], [3.315, 8.603, 13.514], [9.76, 4.847, 22.451], [9.824, 3.047, 18.11], [9.762, 8.343, 22.446], [8.468, 6.593, 22.079], [4.462, 3.1, 20.5], [9.715, 6.596, 20.49], [7.32, 4.844, 22.508], [3.213, 3.09, 22.084], [8.468, 10.093, 22.076], [5.879, 1.344, 20.984], [9.718, 10.095, 20.49], [3.214, 10.091, 22.082], [8.282, 6.954, 16.958], [6.654, 8.409, 17.042], [3.163, 5.102, 14.296], [9.508, 3.728, 14.036], [3.214, 6.591, 22.084], [5.88, 8.345, 20.984], [1.665, 8.322, 17.1], [0.144, 9.754, 16.56], [0.824, 3.354, 16.907], [2.654, 6.436, 12.811], [2.057, 2.947, 18.467], [4.678, 10.029, 14.674], [4.019, 3.405, 13.78], [2.977, 6.776, 17.008], [1.934, 5.072, 16.073], [6.328, 5.861, 13.862], [0.436, 6.502, 16.916], [6.369, 8.342, 14.967], [6.137, 0.499, 13.445], [1.959, 1.458, 13.229], [0.428, 2.262, 14.192], [5.919, 3.415, 16.577], [1.066, 10.284, 13.904], [4.859, 1.453, 11.755], [9.739, 6.805, 15.064], [8.753, 5.514, 10.855], [8.059, 0.558, 11.891], [4.199, 6.598, 11.592]]}, "run_times": ["melt and quench of 2 cells with the learned potential PET-MAD, 64 runs (162 atoms): 2,270 to 4,951 s each on 4 vCPUs (AMD EPYC, Intel Xeon).", "r²SCAN relaxation, 128 runs (162 atoms): 87 to 965 s each on 16 vCPUs (AMD EPYC, Intel Xeon).", "HSE06 single point, 4 runs (162 atoms): 624 to 1,263 s each on 16 vCPUs (AMD EPYC, Intel Xeon)."]}